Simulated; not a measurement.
{"formula": "Au5Sn", "space_group": "R32", "property": "Mössbauer parameters", "of": {"nucleus": "119Sn"}, "method": {"name": "r²SCAN", "program": "dft", "known_error": "In our tests its isomer shifts missed 27 measured ones by 0.12 mm/s on average, and its splittings were typically a quarter off, and too large for tin(II)."}, "notes": ["The parameters are for atoms at rest. The splitting has the sign of eQVzz, for the excited nucleus's tabulated quadrupole moment Q of −132 mb (Stone, IAEA, INDC(NDS)-0833, 2021).", "The isomer shift is against CaSnO₃ or SnO₂, from the density at the nucleus by a straight line that is fitted to measured shifts. How well it ranks similar crystals hasn't been tested.", "Spin–orbit coupling is left out, which can move the gradients at and beside Au and Sn. In our tests it moved some heavy elements' by next to nothing, and Bi's in Bi₂Se₃ by over half."], "values": {"sites": {"Sn": {"isomer_shift_mm_per_s": 2.27, "quadrupole_splitting_mm_per_s": 0.09, "Vzz_1e21_V_per_m2": -1.12, "asymmetry": 0, "Vzz_axis": "along c"}}}, "structure": {"cell": {"a": 5.133, "c": 14.513}, "sites": [["Au", "6c", 0, 0, 0.1698], ["Au", "9d", 0.6715, 0, 0], ["Sn", "3b", 0, 0, 0.5]], "relaxed_in": "r²SCAN", "starting_structure": "a measured one from the Crystallography Open Database"}, "ground_state": {"method": "r²SCAN", "program": "dft", "energy_above_hull_meV_per_atom": 35, "magnetic_order": "none"}, "notes_on_the_results": {"notes": ["At Sn, a coarser mesh of k-points changes the quadrupole splitting by 0.04 mm/s.", "By Löwdin's projections, Sn's valence shell holds 1.69 s and 2.91 p electrons, of which the p orbital along the axis of Vzz holds 0.98 electrons, and the two across it 0.96 each on average. These counts move charge from anions to cations, so they compare only between sites with like neighbours, and to about 0.03 electron. So small an imbalance says little about the gradient. In a few test crystals an s electron was worth about +3.6 mm/s of shift, and a p electron −0.4."]}, "run_times": {"this_property": ["r²SCAN single point with electric field gradients (6 atoms, 3,584 k-points): 21 s on 16 vCPUs (AMD EPYC).", "r²SCAN single point with electric field gradients (6 atoms, 2,000 k-points): 23 s on 4 vCPUs (AMD EPYC).", "r²SCAN single point (6 atoms, 800 k-points): 24 s on 4 vCPUs (AMD EPYC).", "Together these used 8.7 vCPU-minutes."]}}